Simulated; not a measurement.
{"formula": "Na3LaU2Te6", "space_group": "C2/m", "property": "magnetic ordering temperature, exchange couplings and magnons", "method": {"name": "r²SCAN+rVV10 fit to collinear orders' energies, with a classical Monte Carlo", "program": "The DFT code and UppASD 6.0.2", "known_error": "Our tests had too few crystals with such spins to give its error."}, "notes": ["The couplings are from the energies of collinear orders, with the relaxed crystal held. 19 runs were made, in cells of up to 24 atoms. The k-meshes have 30 to 60 points.", "The Curie–Weiss temperature is much rougher than an ordering temperature, and can have the wrong sign where couplings compete.", "With the same couplings, quantum spins S would have mean-field and Curie–Weiss temperatures (S + 1)/S times as large as these classical ones.", "The remaining notes are on the crystal's structure and ground state.", "A partly filled 5f shell has several states in r²SCAN, and a calculation can end in one that is up to 0.1 eV per atom above the lowest, with another gap and another ranking of the magnetic orders.", "The ground state's moments on uranium are the spins alone, without the orbital moments that spin–orbit coupling brings. The real moments on uranium, and their order, may be quite different, or they may vanish.", "The ground state's band edges weren't searched for again with spin–orbit coupling, so its gap with that may be too wide. The ground state's two gaps alone don't show whether spin–orbit coupling has inverted the bands.", "With moments on an open 5f shell, the gap in r²SCAN+rVV10 was typically one to two thirds of HSE06's in our tests, both without spin–orbit coupling, which may narrow them.", "With spin–orbit coupling a gap in r²SCAN+rVV10 is usually too narrow, unless the bands are inverted, so it needn't be nearer the real one than the gap without.", "r²SCAN+rVV10 can choose the wrong magnetic order, or give one to a crystal that really has none."], "caution": "Some of these results are doubtful; see the notes after them.", "values": {"neel_temperature_K": null}, "structure": {"cell": {"a": 7.889, "b": 13.665, "c": 7.876, "beta": 109.52}, "sites": [["Na", "2a", 0, 0, 0], ["Na", "4g", 0, 0.3346, 0], ["La", "2d", 0, 0.5, 0.5], ["U", "4h", 0, 0.1669, 0.5], ["Te", "4i", 0.2438, 0, 0.7443], ["Te", "8j", 0.2497, 0.1687, 0.2557]], "relaxed_in": "r²SCAN+rVV10", "starting_structure": "a calculated one from the Alexandria database"}, "ground_state": {"method": "r²SCAN+rVV10", "program": "dft", "energy_above_hull_meV_per_atom": 0, "magnetic_order": "antiferromagnetic"}, "notes_on_the_results": {"notes": ["Those differ slightly, which adds to the error of any difference between the runs, and can by itself fail a check.", "The fit is too poor for any of the figures below to be given as a value. Such a misfit comes from couplings of more than two spins, from orbitals that are filled differently in different orders, or from longer couplings than could be fitted.", "They are fitted to E = −Σ J e·e over pairs of unit vectors, so a positive J favours parallel spins. There are 7 couplings, out to 9.1 Å, which take in those of longer bonds. Of the couplings, 5 are too small to tell from none, and taken as none. The fit has no separate term for 2 bonds within that reach, the shortest at 9.10 Å, so their couplings are either missing or taken in by others. The fit misses the energies by 1.4 meV per spin, where those energies span 13 meV per spin. The spins are U 3.0 μB, by the orders' net moments. Spin–orbit coupling is left out, and the functional describes the f moments of U badly, so what follows may be far from the truth.", "The chief couplings in meV, each with the first atom's number of such neighbours and how their spins lie: U–U +5.32 (1 at 4.56 Å, parallel), +3.27 (2 at 7.89 Å, opposed).", "All of one atom's couplings add up to: U −1.22 meV. In such a sum each counts as positive where it favours this order. In the model, parallel spins lie 6.5 meV per spin below this order, with the structure held.", "Cooled in UppASD, the model ends in a spiral or canted state, 6.5 meV per spin below this order. In that state the U–U pairs at 7.89 Å that are opposed in this order have a mean cosine of +1.00.", "In a classical Monte Carlo (UppASD) it is disordered even at a twenty-fifth of the 46 K of mean field, so no ordering temperature or magnons are given. Its couplings of over a twentieth of the strongest join the spins only into chains. The Curie–Weiss temperature is +46 K for these classical spins."]}, "run_times": {"this_property": ["r²SCAN+rVV10 single point, 8 runs (24 atoms, 32 k-points, spin-polarised): 73 s to 3.1 min each on 16 vCPUs (Intel Xeon), summing to 15 min.", "r²SCAN+rVV10 single point, 11 runs (spin-polarised): from 1.9 min (12 atoms, 60 k-points) to 22 min (24 atoms, 32 k-points) on 16 vCPUs (Intel Xeon), summing to 96 min.", "UppASD, classical Heisenberg Monte Carlo temperature scan with the model's ground state (4 spins and 6 couplings per cell, supercells of some thousands of spins): 25 s on 16 vCPUs (Intel Xeon).", "Together these used 30 vCPU-hours."]}}